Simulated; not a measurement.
{"formula": "BaMo3O10", "space_group": "P2_1/c", "property": "band gap", "method": {"name": "HSE06, without phonons or spin–orbit coupling, but for the values that name the coupling", "program": "dft", "known_error": "In our tests on 25 oxides of early transition metals to which it gave 2 to 4 eV, HSE06 missed the measured gap, mostly an edge of absorption, by 0.4 eV on average, and was usually too wide."}, "notes": ["Coordinates of k are in the reciprocal axes of the conventional cell."], "structure": {"cell": {"a": 7.064, "b": 7.571, "c": 15.137, "beta": 106.35}, "sites": [["Ba", "4e", 0.1779, 0.1278, 0.3165], ["Mo", "4e", 0.2818, 0.137, 0.6002], ["Mo", "4e", 0.3296, 0.6473, 0.6348], ["Mo", "4e", 0.3479, 0.6276, 0.4148], ["O", "4e", 0.1069, 0.1468, 0.6607], ["O", "4e", 0.111, 0.6113, 0.6617], ["O", "4e", 0.1466, 0.1297, 0.4877], ["O", "4e", 0.189, 0.6152, 0.3066], ["O", "4e", 0.1961, 0.6359, 0.4909], ["O", "4e", 0.3439, 0.6128, 0.1195], ["O", "4e", 0.3663, 0.1205, 0.1149], ["O", "4e", 0.4332, 0.6394, 0.9157], ["O", "4e", 0.4318, 0.1128, 0.929], ["O", "4e", 0.4954, 0.135, 0.7577]], "relaxed_in": "r²SCAN", "starting_structure": "a calculated one from the Alexandria database"}, "values": {"band_gap_eV": 3.76, "gap_type": "indirect", "valence_top_at": "zone-boundary point k = (0.5, 0, 0)", "conduction_bottom_at": "Γ", "least_direct_gap_eV": 3.81, "least_direct_gap_at": "Γ", "band_gap_with_spin_orbit_eV": 3.76}, "ground_state": {"method": "r²SCAN", "program": "dft", "energy_above_hull_meV_per_atom": 6, "band_gap_eV": 2.75, "magnetic_order": "none"}, "notes_on_the_results": {"notes": ["Spin–orbit coupling doesn't change the gap in r²SCAN on this structure, and so is taken not to change HSE06's."]}, "run_times": {"this_property": ["HSE06 single point with band energies (56 atoms, 18 k-points, bands at 6 k-points): 63 s on 32 vCPUs (AMD EPYC).", "r²SCAN+SOC single point with band energies (56 atoms, 18 k-points, with a search for the band edges over many further k-points): 60 s on 16 vCPUs (Intel Xeon).", "Together these used 50 vCPU-minutes.", "Of these, the runs added for a study of the band edges with spin–orbit coupling (methods run: r²SCAN+SOC) used 16 vCPU-minutes.", "A calculation may also rest on runs that weren't added for it."]}}